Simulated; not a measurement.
{"formula": "Th5Pb4", "space_group": "P6_3/mcm", "property": "pair of antisites", "of": {"defect": "Pb and Th on each other's sites", "charge": 0}, "method": {"name": "r²SCAN supercell, relaxed in a fixed cell", "program": "dft", "known_error": "It wasn't checked against measurement; in our tests larger cells changed it by up to 0.52 eV, and may change it by more where the two atoms aren't neighbours or leave their sites."}, "notes": ["Two nearby atoms of unlike elements, from among Pb and Th, were exchanged in a supercell of 54 atoms that repeats every 9.8 Å, and all atoms were relaxed in the fixed cell.", "An element's sites are numbered in the order in which the structure lists them.", "The values leave out spin–orbit coupling."], "caution": "The crystal's structure or ground state is in some doubt; see the notes after the results.", "structure": {"cell": {"a": 9.833, "c": 6.643}, "sites": [["Th", "4d", "1/3", "2/3", 0], ["Th", "6g", 0.2796, 0, 0.25], ["Pb", "2b", 0, 0, 0], ["Pb", "6g", 0.6192, 0, 0.25]], "relaxed_in": "r²SCAN", "starting_structure": "a calculated one from the Materials Project"}, "values": {"energy_to_exchange_two_nearby_atoms_eV": 2.48}, "ground_state": {"method": "r²SCAN", "program": "dft", "energy_above_hull_meV_per_atom": 0, "magnetic_order": "none"}, "notes_on_the_results": {"notes": ["The cheapest pair is Pb2–Th1 (3.49 Å), whose exchange takes 2.48 eV.", "The mean distance to the atoms that were nearest to each site goes from 3.44 to 3.48 Å with Th on Pb2's site (1 Pb and 8 Th) and from 3.45 to 3.54 Å with Pb on Th1's site (3 Th and 5 Pb, which end at 3.27 to 3.84 Å). Those atoms are each site's nearest before the swap, and needn't be so afterwards.", "The final run's finer k-points lowered the swap's energy by 0.13 eV, which is included. A learned potential (PET-OMat) gave DFT its first guesses, and found no other low minimum by pushing the atoms around this pair, leaving aside any in which it goes back. Also relaxed: Pb1–Th1 (5.68 Å), 0.16 eV higher; Pb1–Th2 (3.21 Å), 0.42 eV higher; Pb2–Th2 (3.47 Å), 0.67 eV higher; Pb2–Th2 (3.36 Å), 0.72 eV higher; Pb2–Th2 (3.34 Å), 0.92 eV higher. That comparison is only on the relaxation's coarser k-points.", "The remaining notes are on the crystal's structure and ground state.", "Learned potentials relaxed some other structures of this formula and put them higher, and DFT didn't calculate them, so one may still be lower."]}, "run_times": {"this_property": ["The learned potential PET-OMat, relaxations of a supercell with an antisite pair (54 atoms, 6 defect positions): 38 s on 16 vCPUs (AMD EPYC).", "r²SCAN relaxation in a fixed cell, 7 runs (54 atoms, 18 k-points): from 2.0 min (6 steps) to 4.2 min (5 steps) on 16 vCPUs (Intel Xeon), summing to 21 min.", "r²SCAN single point, 2 runs: 20 s (18 atoms, 324 k-points) and 9.7 min (54 atoms, 108 k-points) on 16 vCPUs (Intel Xeon).", "r²SCAN single point (18 atoms, 54 k-points): 31 s on 4 vCPUs (Intel Xeon).", "Together these used 8.5 vCPU-hours.", "Its runs, timed or not, include those on the perfect crystal."]}}